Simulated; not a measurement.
{"formula": "FeSe", "space_group": "P4/nmm", "property": "band gap and magnetic moments under pressure", "method": {"name": "r²SCAN+rVV10, from cells of slightly less and more volume with the shape and atoms relaxed, at 0 K", "program": "dft", "known_error": "In our tests of r²SCAN on nine mostly stiff crystals without moments, the gap's dE/d ln V was on average 1.0 eV from the measured one and its dE/dP 7 meV per GPa, though a soft crystal's error per GPa can be many times that, and those tests say nothing of a magnet's slopes."}, "notes": ["Its molecules, chains or layers are only weakly bound to one another, so the modulus, and any slope per GPa, is rough.", "The remaining notes are on the crystal's structure and ground state.", "In square sheets of Fe in tetrahedra, r²SCAN gives moments that are too large, and often a gap. Real crystals with such sheets are mostly metals, with smaller moments or, as in FeSe and LiFeAs, no magnetic order.", "r²SCAN+rVV10 can choose the wrong magnetic order, or give one to a crystal that really has none."], "caution": "The crystal's structure or ground state is in some doubt; see the notes after the results.", "structure": {"origin_choice": 2, "cell": {"a": 3.91, "c": 5.496}, "sites": [["Fe", "2a", 0.75, 0.25, 0], ["Se", "2c", 0.25, 0.25, 0.2609]], "relaxed_in": "r²SCAN+rVV10", "starting_structure": "a measured one from the Crystallography Open Database"}, "values": {"gap_slope_with_pressure_meV_per_GPa": -65.9, "gap_slope_with_log_volume_eV": 1.63, "least_direct_gap_slope_with_log_volume_eV": 1.4, "log_moment_slope_with_log_volume": 0.19, "hydrostatic_bulk_modulus_GPa": 24.7}, "measured": ["The measured bulk modulus is about 30 GPa, by x-ray diffraction under pressure (quoted by Okada et al., arXiv:0904.2945, 2009).", "Crystals usually soften as they warm, so a modulus that is measured at room temperature tends to lie below the true one at 0 K.", "Measured: bulk modulus 31 GPa (high-resolution neutron powder diffraction).", "Measured: bulk modulus 30 GPa (tetragonal, high-pressure X-ray diffraction)."], "ground_state": {"method": "r²SCAN+rVV10", "program": "dft", "energy_above_hull_meV_per_atom": 0, "band_gap_eV": 0.62, "magnetic_order": "antiferromagnetic"}, "notes_on_the_results": {"notes": ["With 2% less and more volume (steps of 0.02 in ln V), and the shape and atoms relaxed, in the same magnetic order, the pressure changes by +0.54 and −0.45 GPa, which is a bulk modulus of 24.7 GPa. Each 1% of volume changes a by 0.14% and c by 0.72%.", "The r²SCAN+rVV10 gap changes by −33 meV when squeezed and by +32 meV when stretched, so dE/d ln V is 1.63 eV and dE/dP is −65.9 meV per GPa.", "The least direct gap changes by −28 meV when squeezed and by +28 meV when stretched, so its dE/d ln V is 1.40 eV and its dE/dP is −56.4 meV per GPa.", "The integral of the spin density's size, which is 1.66 μB per atom, changes by −0.39% when squeezed and by +0.36% when stretched, so d ln m/d ln V is 0.19.", "The remaining notes are on the crystal's structure and ground state.", "Its volume ends 7% larger than in the measured structure from which it began, which is beyond the usual error.", "Only estimates put some other structures of this formula higher, so one may still be lower. They rest partly on a stored DFT result in the DFT code's r²SCAN, shifted by a fit to the scale of the DFT code's r²SCAN+rVV10, and partly on structures that a learned potential relaxed, and DFT didn't.", "In its magnetic order, a distortion strains the crystal by up to 2.6%, which is averaged out in the structure that is given."]}, "run_times": {"this_property": ["r²SCAN+rVV10 relaxation in a fixed cell, 6 runs (8 atoms, 245 k-points, spin-polarised): from 21 s (1 step) to 51 s (2 steps) on 16 vCPUs, summing to 3.7 min.", "r²SCAN+rVV10 single point with band energies, 3 runs (8 atoms, 245 k-points, spin-polarised): from 12 s (bands at 33 k-points) to 14 s (bands at 48 k-points) on 16 vCPUs (AMD EPYC), summing to 40 s.", "Together these used 70 vCPU-minutes."]}}